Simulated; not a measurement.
{"formula": "LiN3", "space_group": "C2/m", "property": "band gap under pressure", "method": {"name": "r²SCAN, from cells of slightly less and more volume with the shape and atoms relaxed, at 0 K", "program": "dft", "known_error": "In our tests of r²SCAN on nine mostly stiff crystals without moments, the gap's dE/d ln V was on average 1.0 eV from the measured one and its dE/dP 7 meV per GPa, though a soft crystal's error per GPa can be many times that."}, "notes": ["The remaining notes are on the crystal's structure and ground state.", "r²SCAN makes azides too stable beside N₂. So an azide can seem stable though the real one would release energy by giving off N₂.", "The gap in r²SCAN is typically 20 to 30% too narrow, by our tests."], "caution": "Some of these results are doubtful; see the notes after them.", "structure": {"cell": {"a": 5.541, "b": 3.296, "c": 4.849, "beta": 105.03}, "sites": [["Li", "2a", 0, 0, 0], ["N", "2d", 0, 0.5, 0.5], ["N", "4i", 0.3849, 0, 0.2605]], "relaxed_in": "r²SCAN", "starting_structure": "a calculated one from the Materials Project"}, "values": {"gap_slope_with_pressure_meV_per_GPa": 10.8, "gap_slope_with_log_volume_eV": -0.38, "least_direct_gap_slope_with_log_volume_eV": 0.05, "hydrostatic_bulk_modulus_GPa": 34.8}, "measured": ["The measured bulk modulus is 19.1 ± 1.4 GPa, by compression (quoted by Ramesh Babu and Vaitheeswaran, arXiv:1311.0145, 2013).", "A bulk modulus that is fitted to volumes under pressure depends on how fast the fit lets it rise with pressure, and can be off by several per cent. At room temperature it also tends to lie below its value at 0 K.", "Measured: bulk modulus 19.1 GPa (equation of state)."], "ground_state": {"method": "r²SCAN", "program": "dft", "energy_above_hull_meV_per_atom": 52, "band_gap_eV": 4.14, "magnetic_order": "none"}, "notes_on_the_results": {"notes": ["With 2% less and more volume (steps of 0.02 in ln V), and the shape and atoms relaxed, the pressure changes by +0.73 and −0.66 GPa, which is a bulk modulus of 34.8 GPa. Each 1% of volume changes a by 0.38%, b by 0.39% and c by 0.35%, and the angles too.", "The r²SCAN gap changes by +9 meV when squeezed and by −6 meV when stretched, so dE/d ln V is −0.38 eV and dE/dP is 10.8 meV per GPa.", "The least direct gap changes by 0 meV when squeezed and by +3 meV when stretched, so its dE/d ln V is 0.05 eV and its dE/dP is −1.5 meV per GPa. The two sides differ, so that slope is rough.", "A slope of under 1 eV in the volume is within the method's error, so even its sign is unsure."]}, "run_times": {"this_property": ["r²SCAN relaxation in a fixed cell, 9 runs (4 atoms, 968 k-points): from 5 s (1 step) to 7 s (3 steps) on 16 vCPUs (AMD EPYC), summing to 53 s.", "r²SCAN single point with band energies, 3 runs (4 atoms, 196 k-points, bands at 150 k-points): 5 to 6 s each on 4 vCPUs (AMD EPYC), summing to 17 s.", "Together these used 15 vCPU-minutes."]}}